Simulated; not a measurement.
{"material": "amorphous SiO₂/largely crystalline HfO₂ with an oxide layer of Eu", "family": "dipole layers between amorphous silica and largely crystalline hafnia", "design": {"dopant": "Eu", "codopant": null, "share": 50}, "added_cations_1e14_per_cm2": {"Eu": 7.26}, "method": "Learned potentials made this structure. NEP89 quenched the two films, and PET-MAD relaxed them, and then, with every mass set to 25 u, melted the middle of the stack at 5000 K, held it at 3200 K for 4.5 ps, cooled it to 1400 K in 9 ps and then to 100 K, and relaxed it. r²SCAN in VASP at 420 eV (PAW, Γ point, dipole correction) then relaxed it for up to 12 steps, towards 0.12 eV/Å. Atoms tagged 0 stayed where the potentials put them, and those tagged 2 moved as one body. A threshold shift is the vacuum step of a blank, which is the same stack with a layer of HfO₂, less this stack's. The learned potential is poor for open 4f shells, so it melted Y in place of Eu, and only the DFT relaxation tells the two apart. There Eu is trivalent, with its 4f electrons held in the core, so their levels are left out of the gap. Our DFT code has no PAW file of Eu, Gd or Yb with 4f in the core, so VASP calculated these cells. The undoped ones are our DFT code's.", "check_against_measurements": "This method missed its check: for six elements, differences between mean shifts were 0.32 V off, where 0.25 was allowed and predicting no change gives 0.44. That supports a large change's direction, and not its size. The other quantities are unchecked. No measured shift was compared for Eu.", "limits": "There is no silicon channel, gate metal or fixed charge, and the layer was put at the interface by hand. The potentials have no explicit long-range electrostatics. PET-MAD's energies favour large dipoles more than r²SCAN's do, so it probably exaggerates differences between layers. The slab's free faces can set its gap. The melt's height is fixed by an assumed volume for each oxide, which the added thickness mostly repeats.", "note": "This is one small glass. Its step scatters from glass to glass by 0.6 to 1.2 V, depending on the layer, so only the mean of many is a prediction. A state's shares are of its weight inside VASP's PAW spheres, and another division would give other shares.", "zero_of_the_shifts": "The blank only adds HfO₂ to HfO₂, which should shift nothing, yet its vacuum step lies 0.26 ± 0.05 V from that of the stack with no layer, for an unknown cause. So the zero of these shifts is unsure by about that much, and those from the blank were mostly more negative than the measured ones.", "threshold_shift_of_all_cells_V": {"mean": -0.406, "standard_error": 0.071, "cells": 128, "mean_from_the_stack_with_no_layer": -0.141}, "r2SCAN": {"vacuum_step_hafnia_less_silica_eV": -1.055, "slab_gap_eV": 4.116, "highest_filled_state_shares": {"O": 0.94, "Si": 0.0, "Hf": 0.06, "Eu": 0.0}, "lowest_empty_state_shares": {"O": 0.2, "Si": 0.0, "Hf": 0.58, "Eu": 0.22}, "threshold_shift_V": -1.33, "largest_force_left_eV_per_angstrom": 0.101, "dopants": {"Eu": {"effective_coordination_number": 5.45, "oxygen_bond_angstrom": 2.321, "share_of_its_oxygens_on_Si": 0.53, "share_of_its_oxygens_on_Hf": 0.59}}, "Si_O_Si_bridges": 37, "oxygens_on_one_Si": 22, "O_O_bonds": 0}, "structure_from_the_learned_potentials": {"cell_angstrom": [10.5, 10.5, 29.0], "elements": "O Si Si Si O O O Si O O O Si Si O Si O Si Si Si O Si O O Si O O O Si Si O O O O O Si O O Si O O Si O O O O Si O O Si O O O O Si O Si O O O Si Si O O Si O O O O O O O O Hf O O Hf O O O O Hf O O Hf Hf O Hf O O O Hf O Hf O O O O O Hf O Hf O O O Hf O O Hf O O Hf Hf O O Hf O O O O Hf Hf O O O O Hf O Hf O O Hf O O O Hf O O O Hf O Hf O O Hf Eu O O O O Eu Eu Eu Eu Eu Eu O O O O O Eu O O O", "tags": "11100011111001000110111001011001110001011000001100101011000001110010000121212211121221122211111221212111221211112122221122111122221211222222112111111111111111111111", "positions_angstrom": [[2.618, 3.7, 11.947], [4.017, 4.328, 11.402], [6.785, 6.892, 9.027], [1.159, 3.825, 5.912], [6.919, 7.622, 5.927], [6.469, 1.469, 6.149], [10.038, 4.333, 9.889], [8.453, 4.36, 10.344], [0.577, 7.868, 14.885], [7.374, 0.667, 11.148], [3.971, 0.297, 11.248], [8.874, 3.632, 6.237], [10.361, 4.846, 8.412], [6.536, 6.258, 12.837], [3.841, 4.795, 5.716], [1.033, 4.197, 7.498], [7.846, 0.888, 6.826], [8.16, 1.284, 9.876], [3.36, 9.829, 10.118], [4.77, 3.497, 5.316], [6.855, 7.502, 11.912], [9.764, 0.814, 10.051], [7.584, 2.414, 13.525], [8.081, 8.376, 6.811], [1.217, 0.791, 8.148], [8.447, 7.879, 12.027], [1.856, 8.238, 7.329], [1.976, 2.975, 13.24], [0.461, 10.489, 9.319], [8.982, 2.022, 6.531], [10.392, 9.069, 8.781], [8.46, 4.574, 11.93], [6.233, 7.462, 10.427], [2.564, 7.997, 12.911], [2.26, 1.358, 7.046], [3.602, 4.779, 7.315], [3.718, 9.927, 8.539], [0.245, 9.412, 15.373], [2.317, 4.683, 5.123], [7.92, 2.888, 9.888], [5.357, 3.09, 15.967], [7.567, 8.204, 8.371], [1.594, 2.268, 5.897], [10.159, 4.002, 5.286], [4.715, 6.122, 5.394], [6.066, 3.047, 6.2], [1.375, 4.003, 14.357], [3.447, 8.248, 10.472], [0.318, 7.854, 7.805], [0.245, 6.421, 8.578], [1.722, 10.216, 10.35], [8.157, 9.908, 6.27], [5.284, 3.651, 12.214], [4.162, 3.597, 8.257], [0.086, 9.453, 12.428], [2.836, 7.145, 11.493], [7.372, 3.883, 5.675], [3.384, 2.216, 7.858], [7.768, 0.681, 8.412], [3.17, 9.232, 7.163], [5.41, 7.195, 6.404], [4.12, 3.96, 9.82], [7.635, 5.569, 9.532], [5.565, 9.018, 14.036], [5.585, 6.609, 7.919], [2.811, 0.039, 6.269], [5.411, 1.669, 15.151], [9.612, 7.793, 6.684], [8.996, 4.578, 7.56], [4.389, 8.449, 6.472], [5.712, 3.369, 7.772], [4.196, 1.282, 19.507], [4.139, 10.454, 23.448], [4.553, 4.08, 19.204], [5.612, 10.455, 22.063], [2.714, 10.434, 19.631], [2.847, 8.711, 23.82], [8.132, 6.953, 21.869], [6.296, 2.98, 17.286], [7.044, 8.878, 20.192], [8.956, 5.808, 16.635], [8.135, 3.454, 21.87], [8.703, 4.796, 14.885], [4.139, 3.454, 23.451], [6.723, 5.207, 22.355], [3.099, 1.872, 13.71], [0.497, 1.699, 18.0], [5.606, 6.955, 22.061], [0.04, 1.704, 23.871], [0.04, 8.706, 23.874], [4.192, 7.703, 17.769], [9.388, 7.518, 19.255], [6.448, 3.598, 19.143], [6.731, 1.798, 20.106], [1.191, 8.848, 20.136], [2.886, 10.455, 21.862], [5.287, 8.703, 23.876], [3.126, 6.563, 16.143], [9.391, 3.454, 23.451], [10.171, 9.554, 16.894], [1.473, 5.209, 22.349], [7.944, 5.142, 18.155], [1.654, 3.388, 18.153], [2.646, 7.013, 18.674], [1.476, 1.706, 22.348], [0.355, 6.958, 22.058], [3.748, 3.133, 16.354], [6.726, 1.704, 22.356], [1.628, 1.668, 20.183], [3.735, 9.188, 16.489], [8.111, 9.527, 16.361], [7.46, 6.872, 19.485], [5.611, 3.455, 22.064], [6.755, 5.236, 20.317], [1.476, 8.707, 22.347], [0.36, 10.456, 22.058], [0.038, 5.206, 23.874], [5.285, 5.206, 23.877], [8.202, 7.595, 16.399], [2.828, 3.399, 19.77], [9.389, 6.955, 23.451], [8.137, 10.448, 21.87], [1.527, 5.079, 20.22], [4.311, 9.227, 19.2], [5.8, 4.326, 15.046], [5.93, 0.036, 19.433], [2.884, 3.457, 21.867], [9.394, 10.452, 23.45], [8.098, 5.207, 23.824], [8.1, 1.707, 23.826], [2.987, 8.1, 14.931], [2.844, 5.211, 23.82], [2.055, 0.478, 17.778], [9.56, 0.898, 19.016], [6.725, 8.705, 22.354], [2.88, 6.964, 21.865], [0.359, 3.457, 22.058], [2.848, 1.708, 23.819], [4.136, 6.957, 23.449], [5.288, 1.704, 23.877], [0.863, 6.744, 19.308], [6.905, 10.257, 17.752], [8.098, 8.704, 23.827], [7.006, 4.44, 13.461], [1.992, 0.036, 12.652], [3.919, 5.934, 11.618], [9.415, 10.171, 14.706], [6.178, 8.894, 12.516], [4.3, 10.063, 13.955], [9.654, 2.807, 14.341], [9.462, 9.673, 20.105], [8.508, 10.024, 12.642], [2.095, 4.64, 16.382], [5.42, 1.489, 12.876], [3.448, 0.839, 15.834], [4.939, 7.675, 14.602], [1.693, 10.088, 14.936], [10.33, 2.327, 16.282], [0.311, 5.873, 17.43], [0.708, 1.982, 12.891], [0.051, 7.349, 12.651], [1.366, 6.616, 11.181], [6.879, 9.679, 14.74], [5.984, 7.129, 18.219]]}, "structure_after_r2SCAN": {"cell_angstrom": [10.5, 10.5, 29.0], "elements": "O Si Si Si O O O Si O O O Si Si O Si O Si Si Si O Si O O Si O O O Si Si O O O O O Si O O Si O O Si O O O O Si O O Si O O O O Si O Si O O O Si Si O O Si O O O O O O O O Hf O O Hf O O O O Hf O O Hf Hf O Hf O O O Hf O Hf O O O O O Hf O Hf O O O Hf O O Hf O O Hf Hf O O Hf O O O O Hf Hf O O O O Hf O Hf O O Hf O O O Hf O O O Hf O Hf O O Hf Eu O O O O Eu Eu Eu Eu Eu Eu O O O O O Eu O O O", "tags": "11100011111001000110111001011001110001011000001100101011000001110010000121212211121221122211111221212111221211112122221122111122221211222222112111111111111111111111", "positions_angstrom": [[2.525, 3.623, 11.891], [3.918, 4.294, 11.387], [6.771, 6.897, 9.026], [1.159, 3.825, 5.912], [6.919, 7.622, 5.927], [6.469, 1.469, 6.149], [10.024, 4.344, 9.897], [8.442, 4.372, 10.372], [0.4, 7.714, 14.898], [7.306, 0.669, 11.098], [3.935, 0.245, 11.246], [8.874, 3.632, 6.237], [10.361, 4.846, 8.412], [6.339, 6.18, 12.779], [3.841, 4.795, 5.716], [1.033, 4.197, 7.498], [7.846, 0.888, 6.826], [8.132, 1.298, 9.871], [3.315, 9.801, 10.108], [4.77, 3.497, 5.316], [6.672, 7.442, 11.889], [9.738, 0.827, 10.039], [7.385, 2.396, 13.468], [8.081, 8.376, 6.811], [1.217, 0.791, 8.148], [8.267, 7.774, 12.0], [1.856, 8.238, 7.329], [1.831, 2.904, 13.163], [0.433, 10.502, 9.308], [8.982, 2.022, 6.531], [10.392, 9.069, 8.781], [8.429, 4.565, 11.974], [6.111, 7.452, 10.38], [2.432, 7.875, 12.913], [2.26, 1.358, 7.046], [3.602, 4.779, 7.315], [3.718, 9.927, 8.539], [0.044, 9.248, 15.395], [2.317, 4.683, 5.123], [7.911, 2.905, 9.897], [5.158, 3.033, 15.965], [7.567, 8.204, 8.371], [1.594, 2.268, 5.897], [10.159, 4.002, 5.286], [4.715, 6.122, 5.394], [6.066, 3.047, 6.2], [1.189, 3.966, 14.231], [3.318, 8.22, 10.474], [0.318, 7.854, 7.805], [0.245, 6.421, 8.578], [1.684, 10.22, 10.333], [8.157, 9.908, 6.27], [5.168, 3.634, 12.221], [4.162, 3.597, 8.257], [-0.037, 9.291, 12.378], [2.707, 7.091, 11.471], [7.372, 3.883, 5.675], [3.384, 2.216, 7.858], [7.768, 0.681, 8.412], [3.17, 9.232, 7.163], [5.41, 7.195, 6.404], [4.087, 3.939, 9.814], [7.635, 5.597, 9.569], [5.376, 8.944, 14.031], [5.585, 6.609, 7.919], [2.811, 0.039, 6.269], [5.227, 1.603, 15.168], [9.612, 7.793, 6.684], [8.996, 4.578, 7.56], [4.389, 8.449, 6.472], [5.712, 3.369, 7.772], [3.869, 1.034, 19.365], [3.776, 10.242, 23.38], [4.216, 3.84, 19.223], [5.249, 10.243, 21.995], [2.374, 10.228, 19.586], [2.484, 8.499, 23.752], [7.769, 6.741, 21.801], [6.042, 2.874, 17.315], [6.68, 8.654, 20.158], [8.647, 5.735, 16.635], [7.772, 3.242, 21.802], [8.5, 4.755, 14.866], [3.777, 3.242, 23.383], [6.361, 4.995, 22.287], [2.927, 1.821, 13.718], [0.205, 1.531, 17.915], [5.244, 6.743, 21.993], [-0.322, 1.492, 23.803], [-0.323, 8.493, 23.806], [3.889, 7.515, 17.779], [9.05, 7.317, 19.181], [6.108, 3.377, 19.19], [6.361, 1.546, 20.093], [0.867, 8.642, 20.078], [2.523, 10.243, 21.794], [4.924, 8.491, 23.808], [2.945, 6.466, 16.101], [9.028, 3.242, 23.383], [9.919, 9.382, 16.907], [1.11, 4.997, 22.281], [7.66, 5.025, 18.131], [1.366, 3.191, 18.078], [2.297, 6.765, 18.58], [1.114, 1.494, 22.28], [-0.007, 6.746, 21.99], [3.549, 3.106, 16.326], [6.364, 1.492, 22.288], [1.301, 1.469, 20.131], [3.555, 9.047, 16.523], [7.873, 9.431, 16.333], [7.138, 6.663, 19.465], [5.248, 3.243, 21.996], [6.408, 5.029, 20.271], [1.113, 8.495, 22.279], [-0.002, 10.244, 21.99], [-0.325, 4.994, 23.806], [4.922, 4.994, 23.809], [7.904, 7.514, 16.315], [2.462, 3.216, 19.726], [9.026, 6.743, 23.383], [7.775, 10.236, 21.802], [1.176, 4.876, 20.164], [3.954, 8.983, 19.242], [5.665, 4.249, 15.042], [5.577, -0.204, 19.4], [2.521, 3.245, 21.799], [9.031, 10.24, 23.382], [7.735, 4.995, 23.756], [7.738, 1.495, 23.758], [2.833, 8.013, 14.926], [2.481, 4.999, 23.752], [1.72, 0.268, 17.754], [9.222, 0.815, 18.913], [6.362, 8.493, 22.286], [2.517, 6.752, 21.797], [-0.004, 3.245, 21.99], [2.485, 1.496, 23.752], [3.774, 6.744, 23.381], [4.925, 1.492, 23.809], [0.536, 6.563, 19.275], [6.649, 10.04, 17.771], [7.735, 8.492, 23.759], [6.843, 4.404, 13.456], [1.881, -0.088, 12.664], [3.8, 5.893, 11.59], [9.241, 10.015, 14.702], [5.996, 8.825, 12.509], [4.075, 9.956, 13.972], [9.493, 2.758, 14.216], [9.095, 9.518, 19.994], [8.398, 9.934, 12.587], [1.822, 4.573, 16.346], [5.297, 1.422, 12.873], [3.235, 0.756, 15.895], [4.78, 7.589, 14.594], [1.493, 9.934, 14.968], [10.159, 2.13, 16.157], [-0.014, 5.718, 17.412], [0.583, 1.902, 12.775], [-0.131, 7.131, 12.645], [1.256, 6.533, 11.132], [6.661, 9.664, 14.724], [5.665, 6.923, 18.203]]}, "run_times": ["melt and quench of 2 cells with the learned potential PET-MAD, 64 runs (164 atoms): 2,331 to 5,099 s each on 4 vCPUs (AMD EPYC, Intel Xeon).", "r²SCAN relaxation in VASP, 128 runs (164 atoms): 930 to 4,250 s each on 16 vCPUs (AMD EPYC, Intel Xeon).", "HSE06 single point in VASP, 4 runs (164 atoms): 1,273 to 1,551 s each on 16 vCPUs (AMD EPYC)."]}